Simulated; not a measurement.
{"material": "amorphous Sb₁₅Te₇₅Se₁₀", "family": "selector and phase-change alloys", "design": {"base": "Te", "second": "Sb", "second_percent": 15, "third": "Se", "third_percent": 10, "fourth": null, "fourth_percent": 0}, "nominal_atomic_percent": {"Sb": 15.0, "Se": 10.0, "Te": 75.0}, "method": "One cell of this glass. A learned potential (a NEP) made a melt of about 100 atoms at 1400 K. The DFT code then cooled it on r²SCAN+rVV10's own forces, from 1200 to 300 K at 14 K/ps under 0.3 GPa, at Γ, with large-core PAW datasets, a cutoff of 300 eV, a smearing of 0.15 eV, steps of 10 fs and a loose convergence of the electrons. It then relaxed the atoms and the volume at 0 K, with its usual datasets. One cell's values scatter about the glass's. The load was chosen to bring six trial glasses near their measured densities when a learned potential cooled them. So fast a quench leaves more disorder than a real glass has, and the composition may really crystallise or unmix. The DFT code calculated the cells in r²SCAN+rVV10 at Γ, without spin. A cell counts as relaxed if no force is over 0.15 eV/Å. A learned potential proposes how the ions follow a strain or a field, and directions in which it slides are pinned. That can leave one cell's modulus a fifth too high. The moduli are Voigt's averages, an upper bound. Neighbours are counted within 0.4 Å of the sum of their covalent radii but not across four-membered rings, and their means are over the atoms. The mean bond length averages each kind of bond's median. The formation energy is from the elements' crystals, in the same build and at the same cutoff but on their own k-meshes, with no correction. The electrons' responses are plain r²SCAN's. ε∞ and the Born charges are by perturbation theory, on a shifted 2×2×2 mesh. The spectrum is the DFT code's, of independent electrons on a 2×2×2 mesh, with the empty bands raised by HSE06's shift. Tauc's line is fitted where α is 100,000 to 400,000 per cm. The index is at 1550 nm, from that spectrum alone. The index leaves out the defects' absorption, below the Tauc gap or under 0.25 eV in r²SCAN. From that cut up to the foot of the range of Tauc's fit, or to 0.2 eV above the cut if that is higher, ε₂ is capped by a curve of Tauc's form, (1 − cut/E)², which is scaled to meet the spectrum there, so that ε₂ falls to zero with no step. That shape is a choice. The cut, and the share of ε₂ that the cap keeps, are the whole glass's. A nearly gapless cell's index can be a fifth from the others'. In plain r²SCAN this cell's gap is 0.33 eV at Γ, but 0.10 eV on the spectrum's mesh, so a gap at Γ overstates its band gap.", "check_against_measurements": "None of these values has been checked against measurements.", "atoms_in_the_cell": {"Sb": 16, "Se": 10, "Te": 77}, "density_g_per_cm3": 5.663, "youngs_modulus_gpa": null, "mean_coordination": 2.291, "mean_bond_length_angstrom": 2.822, "formation_energy_ev_per_atom": 0.049, "refractive_index": 4.869, "tauc_gap_ev": null, "bulk_modulus_gpa": null, "shear_modulus_gpa": null, "hse06_gap_between_levels_at_gamma_ev": 0.533, "failures": ["It gave no response to a field. Its gap in r²SCAN is under 0.25 eV, at Γ or on a 2×2×2 mesh, which is too narrow for a response to a field."], "structure_relaxed_by_dft": {"cubic_cell_side_angstrom": 15.444, "positions_angstrom": {"Sb": [[10.619, 0.908, 0.141], [4.897, 6.677, 1.221], [11.655, 3.939, 7.97], [9.56, 0.237, 8.989], [13.712, 3.68, 14.094], [14.873, 7.591, 0.021], [12.465, 8.964, 4.584], [7.087, 14.414, 4.483], [10.948, 10.249, 11.13], [4.809, 9.585, 14.19], [3.478, 10.084, 6.189], [15.323, 1.291, 7.132], [9.805, 8.424, 7.73], [5.95, 5.872, 12.359], [4.1, 6.317, 9.11], [9.095, 9.029, 0.626]], "Se": [[3.14, 8.448, 0.424], [6.45, 15.094, 6.917], [1.844, 2.308, 5.759], [10.184, 9.84, 5.444], [7.637, 10.585, 2.21], [5.418, 4.323, 10.292], [8.191, 14.457, 0.448], [6.566, 7.693, 14.964], [1.318, 10.865, 4.965], [9.074, 10.427, 9.323]], "Te": [[14.937, 12.316, 10.657], [2.265, 4.54, 2.307], [6.351, 0.516, 15.199], [14.493, 12.617, 13.969], [15.105, 1.525, 12.783], [15.352, 9.879, 1.583], [5.798, 8.464, 9.877], [13.579, 9.571, 13.519], [7.819, 5.056, 1.981], [6.057, 15.192, 11.683], [12.205, 13.258, 10.62], [5.222, 3.151, 5.844], [9.67, 4.586, 14.813], [5.733, 12.371, 11.492], [10.075, 13.351, 7.447], [12.587, 6.605, 6.22], [5.543, 1.811, 2.214], [3.043, 1.907, 9.993], [0.038, 15.154, 14.811], [8.649, 7.258, 3.469], [8.884, 6.2, 10.169], [12.067, 7.0, 0.275], [9.062, 1.348, 2.486], [8.899, 4.756, 7.633], [3.868, 0.718, 6.496], [3.716, 13.931, 4.175], [11.675, 6.051, 10.799], [3.648, 12.697, 7.712], [3.09, 13.561, 15.017], [6.573, 8.899, 7.176], [11.895, 13.557, 13.461], [0.116, 7.719, 7.362], [9.891, 14.831, 5.12], [15.022, 3.993, 8.475], [9.572, 8.132, 12.604], [14.699, 6.34, 11.983], [1.378, 3.072, 0.123], [3.154, 0.463, 2.263], [9.225, 14.364, 11.403], [15.223, 5.796, 2.614], [12.747, 2.632, 1.035], [6.357, 12.06, 7.982], [7.491, 2.14, 7.313], [10.48, 12.484, 2.651], [14.431, 0.719, 3.297], [5.278, 12.106, 0.652], [15.034, 11.536, 7.889], [13.385, 13.305, 6.566], [0.187, 14.349, 5.075], [0.55, 8.4, 3.932], [1.388, 5.323, 6.639], [9.753, 3.65, 3.818], [12.002, 6.525, 3.177], [12.023, 1.53, 9.492], [15.23, 9.172, 11.334], [12.113, 14.146, 1.156], [6.162, 8.697, 3.29], [3.452, 0.551, 12.397], [3.337, 7.158, 4.868], [7.635, 2.943, 13.835], [2.119, 5.216, 13.787], [7.024, 11.728, 5.313], [2.262, 9.028, 8.581], [1.021, 4.327, 10.953], [3.079, 12.107, 10.913], [11.237, 3.571, 12.595], [2.186, 11.351, 13.529], [3.5, 11.36, 2.728], [12.323, 8.614, 9.208], [14.061, 3.142, 4.612], [4.725, 4.243, 14.371], [11.602, 2.22, 5.648], [5.661, 6.178, 6.506], [3.608, 7.512, 12.087], [1.12, 15.443, 9.312], [8.337, 10.441, 13.624], [11.57, 10.248, 1.366]]}}, "notes_on_the_results": {"why_null": "Values of tauc_gap_ev that aren't known to be sound are left out. Values of youngs_modulus_gpa, bulk_modulus_gpa and shear_modulus_gpa that aren't known to be sound are left out."}, "run_times": ["melt and quench on a learned NEP in LAMMPS, and an anneal on PET-MAD-S 1.6, of which only 4 hot melts are used here, 6 runs (97 to 103 atoms): 708 to 1,004 s each on 4 vCPUs (AMD EPYC, Intel Xeon).", "r²SCAN+rVV10 dynamics in the DFT code, for one of a quench's four stages, 16 runs (97 to 103 atoms): 184 to 256 s each on one H100.", "r²SCAN+rVV10 relaxation, 4 runs (97 to 103 atoms): 404 to 695 s each on 8 vCPUs (Intel Xeon).", "r²SCAN optical spectrum and HSE06 levels in the DFT code, 4 runs (97 to 103 atoms): 188 to 325 s each on 16 vCPUs (AMD EPYC, Intel Xeon).", "r²SCAN+rVV10 elastic constants in the DFT code, with the ions' moves proposed by the learned potential PET-MAD-S 1.6, 4 runs (97 to 103 atoms): 213 to 489 s each on 16 vCPUs (AMD EPYC, Intel Xeon).", "r²SCAN response to a field in the DFT code, 3 runs (97 to 103 atoms): 27 to 41 s each on one H100.", "r²SCAN+rVV10 force constants in the DFT code, along moves proposed by the learned potential PET-MAD-S 1.6, 3 runs (97 to 103 atoms): 132 to 153 s each on 16 vCPUs (AMD EPYC)."]}